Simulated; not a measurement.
{"formula": "CuSbBO5", "space_group": "C2/c", "property": "dielectric response", "method": {"name": "r²SCAN finite displacements for the vibrations and the Born charges, by forces and Berry phases, and HSE06 perturbation theory for the electronic permittivity, at 0 K, in its magnetic order", "program": "dft", "known_error": "In our tests of this method on magnetic insulators in which HSE06 gave a value, most of them with a U, the electronic permittivity was typically 5% from the measured one (12 crystals, whose mean errors reached 10%), and the static one typically 7% (15, many measured at room temperature, whose mean errors reached 21%)."}, "notes": ["Perturbation theory here doesn't take r²SCAN with spin, so the electronic permittivity is HSE06's, on the same structure.", "The indices and the reflectance, at normal incidence, hold well below the gap and above the vibrations, and the polarisability is by Clausius and Mossotti's relation. A single permittivity is a mean over directions, and the single index and the reflectance follow from the mean electronic permittivity. The principal indices are listed lowest first, and the birefringence is their spread.", "Tensors have x along a and y in the plane of a and b, and a Born tensor is that of the atom at its site's listed position, with a row for each direction of the field. An element's sites are numbered in the structure's order.", "The listed frequencies are harmonic, at Γ and transverse, with each degenerate set given once, and a negative one is imaginary. Stability away from Γ wasn't calculated.", "The values leave out spin–orbit coupling.", "The remaining notes are on the crystal's structure and ground state.", "r²SCAN can choose the wrong magnetic order, or give one to a crystal that really has none."], "caution": "Some of these results are doubtful; see the notes after them.", "structure": {"cell": {"a": 6.759, "b": 7.81, "c": 7.136, "beta": 117.69}, "sites": [["Cu", "4e", 0, 0.3526, 0.25], ["Sb", "4a", 0, 0, 0], ["B", "4e", 0, 0.6776, 0.25], ["O", "4e", 0, 0.1082, 0.25], ["O", "8f", 0.0855, 0.2242, 0.6321], ["O", "8f", 0.1737, 0.4523, 0.891]], "relaxed_in": "r²SCAN", "starting_structure": "a calculated one from the Alexandria database"}, "values": {"static_permittivity": null, "electronic_permittivity": 3.76, "ionic_permittivity": null, "refractive_index": 1.94, "principal_refractive_indices": [1.835, 1.976, 2.002], "birefringence": 0.167, "reflectance_below_the_gap": 0.102, "electronic_polarisability_Å3_per_formula_unit": 9.54, "static_permittivity_tensor": null, "electronic_permittivity_tensor": [[3.69, 0, 0.26], [0, 4.01, 0], [0.26, 0, 3.58]], "born_charges_e": [{"site": "Cu", "mean": 2.24, "tensor": [[2.41, 0, 0.66], [0, 2.2, 0], [0.64, 0, 2.11]]}, {"site": "Sb", "mean": 5.09, "tensor": [[5.4, 0.09, -0.02], [-0.59, 4.59, 0.61], [0.61, 0.58, 5.29]]}, {"site": "B", "mean": 2.66, "tensor": [[2.37, 0, -0.07], [0, 3.43, 0], [-0.96, 0, 2.19]]}, {"site": "O1", "mean": -2.16, "tensor": [[-1.73, 0, 0.5], [0, -2.26, 0], [0.4, 0, -2.48]]}, {"site": "O2", "mean": -2.02, "tensor": [[-2.0, 0.43, 0.35], [0.48, -2.22, -0.5], [0.44, -0.36, -1.84]]}, {"site": "O3", "mean": -1.9, "tensor": [[-2.22, -0.34, -0.89], [-0.07, -1.76, -0.36], [-0.78, -0.28, -1.72]]}], "infrared_active_frequencies_cm-1": [-142, 47, 147, 176, 219, 238, 294, 295, 317, 331, 351, 401, 482, 522, 545, 594, 613, 687, 712, 729, 756, 858, 946, 1009], "permittivity_that_each_adds": null, "other_optical_frequencies_cm-1": [-121, -33, 159, 185, 215, 283, 325, 346, 365, 466, 482, 520, 612, 612, 674, 684, 728, 775, 827, 937, 1032], "highest_polar_longitudinal_frequency_cm-1": 1130}, "ground_state": {"method": "r²SCAN", "program": "dft", "energy_above_hull_meV_per_atom": 92, "magnetic_order": "antiferromagnetic"}, "notes_on_the_results": {"notes": ["The static permittivity is too unsure to count as a result. A vibration at Γ is imaginary, at 142i cm⁻¹, so in r²SCAN the crystal would distort, unless zero-point motion or heat holds it. The ions' response holds only at a minimum. Moving the atoms along the vibration at 142i cm⁻¹ would lower the space group to Cc. From the electrons and the real vibrations alone, the static permittivity would be 7.90 along b, and from 10.5 to 29.1 in the plane of a and c, with a mean of 15.8. That leaves out a polar vibration that came out imaginary or at zero, so a real crystal's value may be far higher for a field along that vibration's dipole.", "The lowest optical vibration's kinetic energy is 63% Cu and 29% O, and the highest one's 62% B and 38% O.", "By site, the lowest vibration's kinetic energy is 63% Cu and 17% O2.", "Where the gap without exact exchange is narrow or closed, as it is here, HSE06's electronic permittivity can be far off.", "The structure's symmetry forbids piezoelectricity.", "For comparison, the crystal was relaxed again and calculated wholly in PBEsol, with a U of 7 eV on Cu. Its volume there is 0.2% larger. Its gap on the k-mesh is then 1.53 eV. That gives a mean electronic permittivity of 4.85 and no firm static one, with the lowest vibration at 170i cm⁻¹. That relaxation, and any run in PBEsol with phonons or Berry phases, count in this record's times, but not in its values.", "The remaining notes are on the crystal's structure and ground state.", "Without a U, the gap in r²SCAN of a compound with moments on an open d shell can be several times too narrow."]}, "run_times": {"this_property": ["r²SCAN finite-difference Γ-point phonons with their ground state (16 atoms, 144 k-points, spin-polarised): 15 min on 16 vCPUs (Intel Xeon).", "r²SCAN single point with Berry-phase polarisation, 28 runs (16 atoms, 294 k-points, spin-polarised): 30 to 93 s each on 16 vCPUs (Intel Xeon), summing to 23 min.", "HSE06 single point (16 atoms, 48 k-points, spin-polarised): 79 s on 16 vCPUs (Intel Xeon).", "HSE06 DFPT permittivity and Born charges with their ground state (16 atoms, 48 k-points, further k-points of its own for the field's response, spin-polarised): 4.6 min on 32 vCPUs (Intel Xeon).", "PBEsol+U single point, 4 runs (16 atoms, spin-polarised): from 8 s (32 k-points, light settings) to 17 s (63 k-points) on 4 vCPUs, summing to 50 s.", "PBEsol+U single point (16 atoms, 256 k-points, spin-polarised): 25 s on 16 vCPUs (AMD EPYC).", "PBEsol+U search for the lowest filling of the orbitals, 2 runs (16 atoms, 18 k-points, spin-polarised, light settings): 8 to 21 s each on 4 vCPUs (AMD EPYC).", "PBEsol+U relaxation (16 atoms, 63 k-points, spin-polarised, 6 steps): 13 s on 16 vCPUs (AMD EPYC).", "PBEsol+U single point with band energies, 2 runs (16 atoms, 256 k-points, spin-polarised): 17 s (bands at 18 k-points) and 22 s (bands at 106 k-points) on 16 vCPUs (AMD EPYC).", "PBEsol+U DFPT Γ-point phonons, permittivity and Born charges with their ground state (16 atoms, 96 k-points, further k-points of its own for the field's response, spin-polarised): 2.6 min on 16 vCPUs (Intel Xeon).", "Together these used 14 vCPU-hours."]}}